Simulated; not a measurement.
{"material": "amorphous Al₇₆Ba₁₂Sr₁₂ oxynitride with 31% N", "nominal_atomic_percent": {"Al": 34.63, "Ba": 5.47, "N": 16.88, "O": 37.56, "Sr": 5.47}, "how_its_cells_were_made": "The learned potential PET-MAD-S 1.6 cooled 6 melts of about 101 atoms (starting temperature 3400 to 4000 K) at 75 to 89 K/ps, with its pressure corrected to DFT's, to 45% of their starting temperature, and then to 300 K in a few ps. VASP, in r²SCAN+rVV10 without spin, then relaxed each glass's atoms and volume at 0 K. Springs kept the hot anions from pairing. So fast a quench leaves more disorder than a real glass has, and the composition may really crystallise or unmix.", "cell": "Number 5 of 6. One cell's values scatter about the glass's.", "atoms_in_the_cell": {"Al": 35, "Ba": 5, "N": 17, "O": 38, "Sr": 6}, "structure": {"method": "A learned potential's quench, last relaxed in r²SCAN+rVV10 by our DFT code.", "cubic_cell_side_angstrom": 11.017, "positions_angstrom": {"Al": [[10.48, 2.72, 7.63], [6.27, 2.07, 0.35], [10.23, 10.01, 10.82], [8.97, 4.52, 5.34], [0.26, 2.06, 5.11], [1.28, 0.81, 3.23], [10.78, 7.27, 9.19], [0.93, 1.43, 0.06], [9.67, 9.34, 7.69], [1.49, 9.84, 1.84], [7.51, 8.92, 4.04], [5.83, 0.05, 2.85], [6.82, 3.96, 2.91], [3.32, 9.19, 4.09], [2.01, 2.85, 9.19], [7.5, 3.84, 7.64], [1.31, 7.34, 1.23], [6.1, 2.21, 5.02], [6.66, 9.25, 7.35], [0.86, 0.28, 7.81], [4.64, 4.38, 9.49], [9.0, 1.52, 9.6], [1.46, 4.97, 10.88], [10.04, 4.58, 9.4], [8.2, 6.61, 7.76], [3.55, 9.31, 7.64], [9.09, 7.26, 5.14], [4.96, 10.48, 5.74], [7.32, 10.21, 9.86], [7.43, 8.77, 1.02], [9.94, 8.1, 2.34], [1.68, 5.19, 7.74], [10.9, 10.03, 4.63], [5.48, 7.55, 9.43], [2.37, 7.09, 9.21]], "Ba": [[1.42, 7.09, 5.23], [3.6, 3.08, 1.95], [3.83, 10.38, 10.57], [8.52, 0.59, 5.91], [10.66, 4.48, 2.58]], "N": [[7.93, 5.25, 6.6], [8.94, 3.22, 8.74], [9.26, 6.25, 9.22], [1.8, 0.63, 1.48], [6.97, 9.7, 2.51], [7.2, 1.06, 10.13], [0.62, 3.88, 8.45], [11.0, 9.09, 1.18], [1.07, 6.88, 7.93], [10.21, 0.91, 10.93], [3.79, 8.08, 8.98], [9.54, 8.82, 4.1], [6.21, 8.77, 10.63], [1.6, 9.94, 3.75], [10.57, 0.77, 4.03], [5.15, 10.22, 7.65], [8.07, 10.05, 8.15]], "O": [[5.32, 5.95, 10.22], [1.79, 3.13, 10.98], [4.53, 10.47, 3.87], [4.97, 3.13, 10.76], [1.61, 2.46, 3.98], [1.05, 1.69, 6.65], [6.85, 1.15, 3.85], [5.31, 0.99, 1.45], [3.54, 3.09, 8.43], [2.22, 5.65, 1.31], [8.53, 9.85, 0.13], [3.73, 7.51, 3.79], [10.69, 4.67, 0.04], [10.52, 9.08, 9.25], [7.3, 3.04, 1.44], [7.08, 2.55, 6.45], [0.23, 6.89, 2.56], [10.07, 5.83, 4.85], [6.0, 4.1, 8.42], [1.56, 1.17, 9.4], [2.13, 10.17, 8.02], [8.5, 7.44, 1.54], [4.85, 1.25, 5.78], [10.17, 1.02, 8.15], [2.63, 8.6, 1.27], [5.47, 3.56, 4.12], [10.8, 10.09, 6.48], [6.59, 7.51, 7.93], [3.57, 9.22, 5.85], [1.05, 6.96, 10.51], [7.43, 7.27, 4.56], [6.66, 9.65, 5.52], [9.2, 7.83, 6.83], [2.59, 5.1, 6.26], [2.75, 5.27, 9.48], [10.08, 3.14, 5.88], [6.08, 5.41, 2.31], [8.33, 3.94, 3.82]], "Sr": [[3.14, 2.88, 5.96], [4.49, 6.97, 1.53], [5.48, 6.07, 5.04], [7.54, 5.5, 0.23], [8.72, 0.78, 2.02], [5.5, 1.61, 8.24]]}}, "density": {"method": "The volume that VASP's r²SCAN+rVV10 gave after the learned potential's quench.", "known_error": "It was 4% from the measured density (root mean square) in 45 oxide glasses and dense films.", "g_per_cm3": 3.73}, "thermal_conductivity": {"method": "Calculated by the harmonic theory of Allen and Feldman, in r²SCAN+rVV10 without spin, by our plane-wave PAW DFT code. That relaxed the cell's atoms again at its volume, to 0.003 eV/Å, and found its force constants by perturbation theory, at 500 eV and Γ. They were interpolated to 4×4×4 wavevectors, with the long-ranged forces of the Born charges. A mode's diffusivity sums its couplings to the others by the heat flux, and we gave that sum's delta function a Gaussian's standard deviation of 1.3 meV, which is four spacings of the lower half of the modes. The modes have Bose–Einstein statistics, and the structure is frozen at every temperature. Anharmonicity, the long free paths of sound waves, any electrons' heat and a film's interfaces are left out.", "known_error": "It usually reads low, and it failed its check on films. For about 55 bulk oxide glasses at room temperature, it gave a median 0.8 of the measured value, and 0.65 to 1.1 for eight in ten. About a quarter of those were measured as diffusivities, which we multiplied by our own heat capacities. For 19 oxide and nitride films the median was 0.8 too, but that range was 0.5 to 1.6, and it predicted the changes between one laboratory's films no better than assuming none. In–Zn and In–Ga–Zn oxides read 0.45 to 0.75, and no oxide of Hf or Zr could be checked. Other temperatures are nearly unchecked, and the cold values can be much lower still, as Si₃N₄'s was at 100 K.", "at_300_k_w_per_m_k": 0.947, "along_x_y_and_z_at_300_k_w_per_m_k": [0.823, 0.971, 1.05], "by_temperature_w_per_m_k": {"100 K": 0.395, "150 K": 0.602, "200 K": 0.756, "250 K": 0.867, "300 K": 0.947, "400 K": 1.05, "500 K": 1.11, "600 K": 1.14}}, "dielectric_response": {"method": "Perturbation theory in r²SCAN+rVV10 by our DFT code, on a shifted 2×2×2 mesh, with the ions' part from the harmonic modes at Γ. One soft mode can dominate that part in a cell.", "known_error": "These weren't themselves checked against measurements. In 356 oxide cells both constants were a median 2% above those of a method in VASP, whose static constant erred by about 25% against measured oxides. That one was 1.6 to 1.8 times too high for five of nine films with much La or Zr, and only 0.4 to 0.6 of the four highest measured constants, those of Nb₂O₅, SrTa₂O₆, LaLuO₃ and a bismuth borate.", "electronic_dielectric_constant": 3.37, "static_dielectric_constant": 11.0, "mean_born_charges_e": {"Al": 2.52, "Ba": 2.68, "N": -2.29, "O": -2.04, "Sr": 2.49}}, "run_times": ["r²SCAN+rVV10 relaxation, perturbation theory with a field and Allen–Feldman sums in our DFT code (101 atoms): 381 s on 16 vCPUs (AMD EPYC)."]}